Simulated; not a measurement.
{"formula": "Nb3S2", "space_group": "I4/mmm", "property": "phonon-limited electrical resistivity", "method": {"name": "Harmonic phonons and their coupling to the electrons by linear response in r²SCAN, without spin–orbit coupling, and then the Boltzmann equation, whose result our own script scales to the converged plasma energy", "program": "dft", "known_error": "In our tests it gave 0.35 to 1.6 times the measured resistivities of 37 compounds, and typically 0.85 times."}, "notes": ["The mesh of phonons stands for a supercell 16 Å wide. The electrons' smearing of 0.4 eV, with which the phonons were calculated, can hide a weak charge-density wave. For the sums over the Fermi surface, the phonons and their coupling were interpolated onto a much denser mesh.", "The resistivity that is given without an axis is the inverse of the conductivity's mean over directions, the mean free path is a mean too, and the plasma energy a root mean square.", "In our tests on 20 superconductors, λ in r²SCAN was typically 1.5 times the value inferred from experiment."], "caution": "The crystal's structure or ground state is in some doubt; see the notes after the results.", "structure": {"cell": {"a": 3.34, "c": 15.446}, "sites": [["Nb", "2a", 0, 0, 0], ["Nb", "4e", 0, 0, 0.393], ["S", "4e", 0, 0, 0.1693]], "relaxed_in": "r²SCAN+rVV10", "starting_structure": "a calculated one from the Alexandria database"}, "values": {"resistivity_300K_microohm_cm": 32, "resistivity_by_axis_300K_microohm_cm": {"a": 23, "c": 230}, "resistivity_rise_300K_percent_per_K": 0.37, "resistivity_77K_microohm_cm": 4.3, "resistivity_of_8nm_wire_along_best_of_three_axes_300K_microohm_cm": 35, "current_weighted_mean_free_path_300K_nm": 5.5, "drude_lifetime_300K_fs": 8.7, "electronic_thermal_conductivity_by_wiedemann_franz_300K_W_per_m_K": 23, "plasma_energy_eV": 4.2, "plasma_energy_by_axis_eV": {"a": 5.0, "c": 1.5}, "root_mean_square_fermi_speed_1e6_m_per_s": 0.55, "states_of_both_spins_at_fermi_level_per_eV_per_atom": 0.4, "electron_phonon_coupling_lambda": 0.51, "transport_electron_phonon_coupling": 0.6, "phonon_energy_below_which_half_of_the_transport_coupling_lies_meV": 20, "phonon_energy_below_which_half_of_the_resistivity_at_77K_lies_meV": 18}, "ground_state": {"method": "r²SCAN+rVV10", "program": "dft", "energy_above_hull_meV_per_atom": 69, "magnetic_order": "none"}, "notes_on_the_results": {"notes": ["The values aren't for the structure given, but for the one to which it relaxes again in r²SCAN without dispersion forces, where its volume is 5.3% larger, its cell's proportions change by 5% and its atoms move by up to 0.11 Å.", "In μΩ cm, the resistivity is 1207 times the transport coupling, λ_tr, over the square of the plasma energy in eV, times 0.94 for how fully 300 K excites the phonons, and times 0.83 for the rest: the current favours the states that scatter least, and the bands change within kT of the Fermi level. The rise with temperature and the value at 77 K are by Ziman's formula, which at 77 K lay 10 to 80% above the full Boltzmann equation in our tests.", "The wire is a square one along a, the best of three directions at right angles, whose walls scatter every electron diffusely. Wires in other directions may differ: in our two tests on cubic metals, they gave up to 7% more in NiAl, and about twice as much in ReO₃.", "The mean free path isn't scaled to the converged plasma energy, and its convergence with the mesh for the Fermi surface wasn't checked. With an eighth of the points on the mesh for the Fermi surface, the resistivity comes out within 1%, and the wire's differs by under 1%. The density of states on the mesh for the Fermi surface is 6% above the converged one, so λ is probably about as much too high. The figure that is given for the states at the Fermi level is the converged one, and not the mesh's. There were 2 runs, in which the phonons' mesh, the k-points and the Fermi surface's mesh stood for supercells of the following widths. At 14, 29 and 86 Å, the softest phonons depended much on their interpolation, and λ was 0.52. The run at 16, 32 and 97 Å gave this result. The phonons were calculated directly at none of the wavevectors that would double the primitive cell, so an instability there could be missed.", "The remaining notes are on the crystal's structure and ground state.", "Learned potentials relaxed some other structures of this formula and put them higher, and DFT didn't calculate them, so one may still be lower."]}, "run_times": {"this_property": ["r²SCAN single point (5 atoms, 100 k-points): 5 s on 4 vCPUs (Intel Xeon).", "r²SCAN relaxation (5 atoms, 512 k-points, 8 steps): 19 s on 4 vCPUs (Intel Xeon).", "r²SCAN relaxation (5 atoms, 1,125 k-points, 4 steps): 10 s on 16 vCPUs (Intel Xeon).", "r²SCAN DFPT electron–phonon coupling with its ground state, Boltzmann resistivity and Eliashberg equations (5 atoms, 200 k-points, 25-point q-mesh, 5,400-point fine k- and q-mesh): 5.9 min on 16 vCPUs (AMD EPYC).", "r²SCAN DFPT electron–phonon coupling with its ground state, Boltzmann resistivity and Eliashberg equations (5 atoms, 392 k-points, 49-point q-mesh, 10,584-point fine k- and q-mesh): 43 min on 60 vCPUs (Intel Xeon).", "Together these used 45 vCPU-hours."]}}